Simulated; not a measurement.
{"fragment": "NH2NH", "formula": "H3N2", "covered_by": "Cl*, 6 in the cell, or 5.3 a nm²", "face": "Mo(110)", "about": "Part of a network of reactions for the thermal atomic layer deposition of Mo on itself. The slab was cut from the crystal at rev-vdW-DF2's lattice (a = 3.149 Å), and is 6.7 Å thick, with its lowest 50% of atoms held. In rev-vdW-DF2's tests of this slab with Cl, CO and an adatom, a finer k-mesh than the energies' moved an energy of adsorption by up to 0.03 eV (1.5%), a wider cell (where the site was the same) by 0.02 eV (0.8%), and more held layers by 0.02 eV (0.9%), where the percentages are of those energies' mean size. ", "method": "Plane-wave PAW DFT in our DFT code. rev-vdW-DF2 made the structures and vibrations, from starts that learned potentials proposed, and r²SCAN+rVV10, optB88-vdW and RPBE are single points on those structures. optB88-vdW is close kin to rev-vdW-DF2, so their agreement shows little. RPBE has no dispersion, so it binds large fragments too weakly, to the slab and to each other. A star marks what is adsorbed. Energies are electronic, with no zero-point energy unless they say so. PET-MAD ran with D3 dispersion. The slab is Mo64, with its lowest 32 atoms held, in a cell of 1.12 nm² by 22.5 Å, with a dipole correction. Its k-mesh is 2×2 shifted for structures and 3×3 for energies, which are extrapolated from a Gaussian smearing of 0.2 eV. Each energy had a search for lower electronic states. rev-vdW-DF2's also tested for a magnet, and the other methods have spin only where it found one. In a bond or a structure the slab's atoms are marked (s) and the layer's (l), and z is from the slab's highest atom under the layer alone. Atoms count as bonded within 1.22 times the sum of their covalent radii plus 0.1 Å, and hollows of different stacking aren't told apart. Wavenumbers are with the slab held still, so by the reduced mass the stretch of a bond to one of its atoms is too low, by up to about half where that atom is much the lighter. The layer is held still too, so the stretch of a heavy atom's bond to one of its light atoms can be several times too low. The layer's copies are spectators, and whatever the equation names is added to them. Every structure has that same count, which stay whole on the slab but are arranged anew, and its energy is taken against the layer alone, as its own search arranged it, which needn't be the lowest way. What is added can squeeze the spectators into the rest of a small cell, which can cost more than on a wide face at this coverage. Only a metal atom that is added, bare or in a complex, may bond to spectators, and not if one of its ligands is their like. Any other bond to one counts as another species, and so as another step. Whether such a layer would form, or last at a process's temperature, isn't tested here.", "the_layer_alone_in_rev-vdW-DF2": {"copies_by_their_bonds": {"Cl to 3 Mo": 6}}, "known_errors": ["Against 9 binding energies of H, O and small molecules on Ru, Rh and Ir, derived from measurements, the mean absolute error was 0.33 eV (29% of the mean size) in rev-vdW-DF2, 0.49 (43%) in r²SCAN+rVV10, 0.33 (29%) in optB88-vdW and 0.29 (25%) in RPBE. In rev-vdW-DF2, all of them were too strong. RPBE's error is mostly that of NH₃ and two alkanes, which it binds too weakly or not at all. In rev-vdW-DF2, 7 differences between them of over 0.2 eV (0.61 on average) were 25% off, and 100% had the right sign. So rev-vdW-DF2 missed our pass mark (0.2 eV and 25%, with differences under 50% off and 85% right in sign). Trends between faces are barely tested. No measured case had a halogen, a precursor or a large ligand, or was on Mo or a compound.", "That check is of clean faces. Among spectators only two values were checked, water's binding among O on Ru and CO's barrier to burning among O on Rh (with 0.44 of a layer, against the measured 0.5), and the mean absolute error was 0.18 eV (20% of the mean size) in rev-vdW-DF2, 0.33 (37%) in r²SCAN+rVV10, 0.18 (21%) in optB88-vdW and 0.27 (30%) in RPBE. These are too few for a pass.", "A lower arrangement may exist. A fragment that is no step's reactant has seldom had such a start.", "Of 161 random states and tops on covered faces, a search twice as long from another seed found one lower by over 0.1 eV for 29 (18%), by 1.12 eV at most, and only a higher one for 25. It found one for 1 of the 2 that had none.", "In 14 random cases with no spin in the narrower cells, VASP's r²SCAN+rVV10 gave the saddles' heights over their two ends within 0.008 eV of this program's on average (1.0% of their mean size), and 0.04 eV at worst."], "search": "The learned potential PET-MAD relaxed 72 starts, and then 32 changes to the lowest. Another learned potential relaxed the lowest again. DFT relaxed 4 of the proposed structures.", "reaction": "2 NH3(g) → NH2NH* + 1.5 H2(g)", "its_energy_eV": {"covered": {"rev-vdW-DF2": 0.11, "r²SCAN+rVV10": 0.21, "optB88-vdW": 0.03, "RPBE": 1.12, "range": "1.09 eV, 297% of their mean size (0.18 eV without RPBE)", "signs": "too near zero to tell"}, "clean": {"rev-vdW-DF2": -0.38, "r²SCAN+rVV10": -0.35, "optB88-vdW": -0.4, "RPBE": 0.56}}, "rise_from_the_clean_face_eV": {"rev-vdW-DF2": 0.49, "r²SCAN+rVV10": 0.56, "optB88-vdW": 0.43, "RPBE": 0.56, "range": "0.13 eV, 25% of their mean size (0.13 eV without RPBE)", "signs": "agree"}, "in_rev-vdW-DF2": {"bonded": "N to 2 Mo; N to 1 Mo", "bonded_on_the_clean_face": "N to 2 Mo; N to 1 Mo", "bonds_to_the_slab_Å": {"N1–Mo(s)": [2.13, 2.21], "N3–Mo(s)": [2.27]}, "own_bonds_Å": {"N1–H2": 1.03, "N1–N3": 1.46, "N3–H4": 1.03, "N3–H5": 1.03}, "bader_charge_e": -0.45, "bader_charges_e": {"N1": -0.83, "H2": 0.36, "N3": -0.74, "H4": 0.38, "H5": 0.38}, "work_function_eV": {"the_layer_alone": 4.61, "with_it": 4.21}, "wavenumbers_cm-1": "184 207 360 386 481 596 696 882 1052 1192 1296 1555 3248 3304 3336", "to_the_nearest_spectators_Å": ["H4–Cl(l) 2.76", "H5–Cl(l) 3.20", "N1–Cl(l) 3.36"], "structure_Å": "N1 0.00 0.00 1.64; H2 -0.02 0.62 2.46; N3 -0.14 -1.40 2.03; H4 -1.00 -1.54 2.58; H5 0.68 -1.71 2.58; Mo(s) -1.19 0.42 -0.08; Mo(s) 1.49 0.35 0.04; Mo(s) -0.20 -2.23 -0.08; Cl(l) -2.82 -3.54 2.00; Cl(l) 3.74 -2.44 2.01; Cl(l) 3.20 1.03 1.86"}, "run_times": ["a search for a fragment's layers with the learned potential PET-MAD (80 atoms): 1,005 s on 16 vCPUs (AMD EPYC).", "anneals by molecular dynamics, and relaxations with a learned potential, and not DFT (70 atoms): 75 s on one shared H100.", "relaxations with a learned potential, and not DFT, 2 runs (70 to 75 atoms): 1 to 2 s each on one shared H100.", "rev-vdW-DF2 relaxation of a slab in our DFT code, 9 runs (70 to 75 atoms): 36 to 140 s each on 16 vCPUs (AMD EPYC, Intel Xeon).", "rev-vdW-DF2 single point on a slab in our DFT code, with a search for lower electronic states, 3 runs (70 to 75 atoms): 20 to 843 s each on 16 vCPUs (AMD EPYC, Intel Xeon).", "a search for a fragment's poses with the learned potential PET-MAD (69 atoms): 88 s on 16 vCPUs (AMD EPYC).", "a search for a fragment's poses among spectators with the learned potential PET-MAD (75 atoms): 195 s on 16 vCPUs (AMD EPYC).", "r²SCAN+rVV10 single point on a slab in our DFT code, with a search for lower electronic states, 2 runs (70 to 75 atoms): 107 to 159 s each on 16 vCPUs (AMD EPYC).", "optB88-vdW single point on a slab in our DFT code, with a search for lower electronic states, 2 runs (70 to 75 atoms): 40 to 47 s each on 16 vCPUs (AMD EPYC).", "RPBE single point on a slab in our DFT code, with a search for lower electronic states, 2 runs (70 to 75 atoms): 29 to 159 s each on 16 vCPUs (AMD EPYC, Intel Xeon).", "rev-vdW-DF2 force constants of an adsorbate by finite differences in our DFT code (75 atoms): 632 s on 16 vCPUs (AMD EPYC)."]}